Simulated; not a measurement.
{"material": "Pmmn Ag₃Sn(001) on P4₂/mnm MoO₂(100)", "family": "joints between two conductors", "design": {"substrate": "MoO2 P4_2/mnm", "film": "Ag3Sn", "fit": 1}, "method": "One abrupt interface between two stoichiometric slabs in vacuum, at 0 K, with the film strained to the substrate. Indices are on the axes of each space group's standard setting. Each crystal was relaxed beforehand in r²SCAN+rVV10 in VASP. The learned potential PET-MAD ranked its faces and endings, and with D3 chose the arrangement, and but for magnetic metals and some other magnets set the film's thinning and inner displacements and each slab's far face, which DFT holds as they are. r²SCAN+rVV10 in our DFT code (PAW, 480 eV, dipole correction) relaxed up to 6 Å on each side of the interface, and the same atoms of each slab alone, for up to three pairs of endings. The values are those of the pair with the highest work of separation less the cost of its two cuts, which is the potential's less what the bare slabs gain in DFT.", "check_against_measurements": {"summary": "The works were compared with published values for 30 pairs. The 6 pairs of solid elements, whose values rest on estimated surface energies, were 0.27 J/m² off (root mean square), but the 24 of a metal on a carbide, nitride or boride, mostly measured as liquid drops and then raised by 28% (the median by which the solid metals' calculated surface energies exceed their liquids' measured surface tensions), were 1.3 J/m² too high on average, and their differences hardly beat predicting none (1.15 against 1.26 J/m²). The work functions of 41 faces, nearly all of elements, were 0.31 eV off, and 0.11 eV too low on average. Works between other compounds, and the distance, are unchecked. About a fifth of the library was added after this comparison: most of its magnets, ordered alloys and semimetals, every crystal of over 24 atoms, and those with Pr, Nd or a noble gas.", "properties": {"work of separation": {"bar": "missed, with an error in a change of 1.18 J/m², against a bar of 0.45 and 1.44 for predicting no change", "least_change_taken_as_resolved": "1.45 J/m²"}, "contact potential": {"bar": "missed, with an error in a change of 0.41 eV, against a bar of 0.30 and 0.82 for predicting no change", "least_change_taken_as_resolved": "0.45 eV"}}}, "warnings": ["MoO₂ is taken to have no magnetic order, and so has no spin here, whether or not r²SCAN would give it a moment.", "Nothing tests how far the two crystals would react in time, or whether this interface could be grown. Other faces, endings or oxygen contents can give very different values."], "substrate": {"formula": "MoO2", "space_group": "P4_2/mnm", "lattice_lengths_A": [4.912, 4.912, 2.706], "face": "(100)", "cells_in_the_ending": 1, "outer_planes_before_relaxing": "O, Mo at 1.1 Å, O at 2.1 Å, O at 2.5 Å", "on_the_relaxed_bare_face": "each element's outermost atom lies at a depth of 0.0 Å for O and 1.4 Å for Mo", "bare_work_function_eV": 6.18}, "film": {"formula": "Ag3Sn", "space_group": "Pmmn", "lattice_lengths_A": [4.764, 6.022, 5.165], "face": "(001)", "cells_in_the_ending": 1, "outer_planes_before_relaxing": "AgSn, Ag₂ at 0.9 Å, Ag₂ at 2.6 Å", "on_the_relaxed_bare_face": "each element's outermost atom lies at a depth of 0.0 Å for Sn and 0.2 Å for Ag", "note": "The lattice lengths are the unstrained crystal's, and the bare levels the strained film's.", "bare_work_function_eV": 4.41}, "fit": "3 cells of Ag₃Sn(001) on 7 of MoO₂(100), with [100] along [010], in 93.0 Å² and 177 atoms; the film is strained by +4.9% and +3.1% in the plane and −4.8% along its normal", "values": {"work_of_separation_J_per_m2": 0.76, "shortest_distance_across_A": 2.14, "contact_potential_eV": -1.78}, "standard_errors": {}, "definitions": {"work_of_separation_J_per_m2": "The energy to part the interface into two relaxed slabs, with the film still strained.", "shortest_distance_across_A": "The shortest distance between an atom of the substrate and one of the film.", "contact_potential_eV": "The film's work function less the substrate's, on the bare faces that join."}, "search": ["the learned potential PET-MAD, with D3's dispersion, relaxed 32 placings, and has a work of separation of 0.55 J/m² for this one", "MoO₂ ends, before relaxing and in one cell of its face, in O, Mo at 1.1 Å, O at 2.1 Å, O at 2.5 Å", "Ag₃Sn ends, before relaxing and in one cell of its face, in AgSn, Ag₂ at 0.9 Å, Ag₂ at 2.6 Å"], "other_endings": [], "bonding": "shortest distance across 2.14 Å (Sn–O, the film's atom first); contacts within 1.17 times their covalent radii and 0.7 Å of both atoms' shortest: Sn–O 3.2 per nm² at 2.14–2.16 Å, Ag–O 4.3 per nm² at 2.28–2.46 Å, Ag–Mo 2.1 per nm² at 3.18–3.39 Å", "structure": {"cell_A": [[0.0, 4.912, 0.0], [-18.94, 0.0, 0.0], [0.0, 0.0, 40.32]], "symbols": "O Mo O O Mo O O Mo O O Mo O O Mo O O Mo O O Mo O O Mo O O Mo O O Mo O O Mo O O Mo O O Mo O O Mo O O Mo O O Mo O O Mo O O Mo O O Mo O O Mo O O Mo O O Mo O O Mo O O Mo O O Mo O O Mo O O Mo O O Mo O O Mo O O Mo O O Mo O O Mo O O Mo O O Mo O O Mo O Sn Ag Ag Ag Ag Ag Ag Sn Sn Ag Ag Ag Ag Ag Ag Sn Sn Ag Ag Ag Ag Ag Ag Sn Sn Ag Ag Ag Ag Ag Ag Sn Sn Ag Ag Ag Ag Ag Ag Sn Sn Ag Ag Ag Ag Ag Ag Sn Sn Ag Ag Ag Ag Ag Ag Sn Sn Ag Ag Ag Ag Ag Ag Sn Sn Ag Ag Ag Ag Ag Ag Sn", "substrate_atoms": 105, "positions_from_the_learned_potential_A": [[-14.89, 0.17, 6.87], [-16.24, 0.02, 8.21], [-14.88, 3.78, 9.09], [-16.23, 1.4, 9.46], [-14.88, 2.44, 10.63], [-16.24, 3.53, 11.63], [-14.88, 1.07, 11.95], [-16.23, 0.0, 13.05], [-14.9, 3.82, 14.13], [-16.22, 1.36, 14.44], [-14.96, 2.45, 15.5], [-16.28, 3.57, 16.6], [-14.91, 1.07, 17.07], [-16.39, 4.87, 17.95], [-14.9, 4.11, 19.0], [-12.18, 0.17, 6.87], [-13.53, 0.02, 8.21], [-12.18, 3.78, 9.09], [-13.53, 1.4, 9.46], [-12.18, 2.44, 10.63], [-13.53, 3.53, 11.63], [-12.18, 1.07, 11.95], [-13.53, 0.0, 13.05], [-12.17, 3.84, 14.09], [-13.56, 1.41, 14.49], [-12.06, 2.46, 15.47], [-13.49, 3.49, 16.52], [-12.18, 1.07, 16.83], [-13.42, 4.83, 17.89], [-12.23, 3.68, 19.06], [-9.48, 0.17, 6.87], [-10.83, 0.02, 8.21], [-9.47, 3.78, 9.09], [-10.82, 1.4, 9.46], [-9.47, 2.44, 10.63], [-10.82, 3.53, 11.63], [-9.47, 1.07, 11.95], [-10.82, 0.0, 13.05], [-9.48, 3.83, 14.12], [-10.79, 1.34, 14.41], [-9.59, 2.44, 15.51], [-10.85, 3.55, 16.62], [-9.49, 1.06, 17.08], [-10.98, 4.89, 18.0], [-9.44, 4.06, 18.98], [-6.77, 0.17, 6.87], [-8.12, 0.02, 8.21], [-6.77, 3.78, 9.09], [-8.12, 1.4, 9.46], [-6.77, 2.44, 10.63], [-8.12, 3.53, 11.63], [-6.76, 1.07, 11.95], [-8.12, 0.0, 13.05], [-6.76, 3.85, 14.08], [-8.14, 1.42, 14.49], [-6.64, 2.47, 15.44], [-8.08, 3.49, 16.51], [-6.78, 1.11, 16.85], [-8.0, 4.81, 17.86], [-6.75, 3.76, 19.06], [-4.06, 0.17, 6.87], [-5.42, 0.02, 8.21], [-4.06, 3.78, 9.09], [-5.41, 1.4, 9.46], [-4.06, 2.44, 10.63], [-5.41, 3.53, 11.63], [-4.06, 1.07, 11.95], [-5.41, 0.0, 13.05], [-4.06, 3.84, 14.1], [-5.39, 1.35, 14.4], [-4.17, 2.47, 15.46], [-5.43, 3.59, 16.59], [-4.08, 1.18, 17.03], [-5.52, 0.03, 17.93], [-4.02, 4.62, 19.2], [-1.36, 0.17, 6.87], [-2.71, 0.02, 8.21], [-1.35, 3.78, 9.09], [-2.71, 1.4, 9.46], [-1.35, 2.44, 10.63], [-2.71, 3.53, 11.63], [-1.35, 1.07, 11.95], [-2.71, 0.0, 13.05], [-1.35, 3.83, 14.12], [-2.71, 1.42, 14.5], [-1.25, 2.47, 15.45], [-2.71, 3.52, 16.54], [-1.37, 1.17, 17.0], [-2.74, 4.87, 17.76], [-1.43, 4.6, 19.16], [-17.59, 0.17, 6.87], [-0.0, 0.02, 8.21], [-17.59, 3.78, 9.09], [-18.94, 1.4, 9.46], [-17.59, 2.44, 10.63], [-0.0, 3.53, 11.63], [-17.59, 1.07, 11.95], [0.0, 0.0, 13.05], [-17.59, 3.84, 14.07], [-0.01, 1.37, 14.42], [-17.59, 2.48, 15.46], [-18.91, 3.59, 16.57], [-17.59, 1.12, 16.87], [-18.86, 0.02, 17.91], [-17.67, 3.78, 19.09], [-15.4, 4.28, 33.45], [-12.24, 4.27, 33.2], [-13.88, 1.82, 32.69], [-10.61, 1.82, 32.69], [-13.89, 4.27, 30.92], [-10.6, 4.27, 30.92], [-15.4, 1.81, 30.22], [-12.24, 1.81, 30.26], [-15.4, 4.27, 28.46], [-12.24, 4.27, 28.49], [-13.82, 1.81, 27.71], [-10.66, 1.81, 27.71], [-13.82, 4.27, 26.05], [-10.67, 4.27, 26.05], [-15.4, 1.81, 25.27], [-12.24, 1.81, 25.3], [-15.34, 4.3, 23.61], [-12.23, 4.34, 23.55], [-13.7, 1.88, 22.73], [-10.77, 1.94, 22.7], [-13.85, 4.32, 21.22], [-10.63, 4.41, 21.2], [-15.28, 1.86, 20.38], [-12.26, 1.78, 20.05], [-9.09, 4.28, 33.45], [-5.93, 4.27, 33.2], [-7.57, 1.82, 32.69], [-4.29, 1.82, 32.69], [-7.57, 4.27, 30.92], [-4.29, 4.27, 30.92], [-9.09, 1.81, 30.22], [-5.93, 1.81, 30.26], [-9.09, 4.27, 28.46], [-5.93, 4.27, 28.49], [-7.51, 1.81, 27.71], [-4.35, 1.81, 27.71], [-7.5, 4.27, 26.05], [-4.36, 4.27, 26.05], [-9.09, 1.81, 25.27], [-5.93, 1.81, 25.3], [-9.14, 4.32, 23.6], [-6.03, 4.16, 23.58], [-7.62, 1.89, 22.7], [-4.61, 1.53, 22.81], [-7.63, 4.41, 21.24], [-4.35, 3.81, 21.31], [-9.22, 1.9, 20.32], [-6.25, 1.92, 20.1], [-2.78, 4.28, 33.45], [-18.56, 4.27, 33.2], [-1.25, 1.82, 32.69], [-16.92, 1.82, 32.69], [-1.26, 4.27, 30.92], [-16.92, 4.27, 30.92], [-2.77, 1.81, 30.22], [-18.56, 1.81, 30.26], [-2.77, 4.27, 28.46], [-18.56, 4.27, 28.49], [-1.2, 1.81, 27.71], [-16.97, 1.81, 27.71], [-1.19, 4.27, 26.05], [-16.98, 4.27, 26.05], [-2.77, 1.81, 25.27], [-18.55, 1.81, 25.3], [-2.76, 4.22, 23.57], [-18.49, 4.17, 23.59], [-0.94, 1.54, 22.79], [-16.89, 1.89, 22.74], [-1.21, 3.81, 21.28], [-16.86, 4.41, 21.28], [-2.79, 1.45, 20.76], [-18.21, 1.93, 20.09]], "relaxed_positions_A": [[-14.89, 0.17, 6.87], [-16.24, 0.02, 8.21], [-14.88, 3.78, 9.09], [-16.23, 1.4, 9.46], [-14.88, 2.44, 10.63], [-16.24, 3.53, 11.63], [-14.88, 1.07, 11.95], [-16.23, 0.0, 13.05], [-14.9, 3.83, 14.13], [-16.23, 1.37, 14.43], [-14.97, 2.44, 15.54], [-16.27, 3.59, 16.59], [-14.92, 1.09, 17.04], [-16.4, 4.88, 17.96], [-14.9, 4.05, 18.98], [-12.18, 0.17, 6.87], [-13.53, 0.02, 8.21], [-12.18, 3.78, 9.09], [-13.53, 1.4, 9.46], [-12.18, 2.44, 10.63], [-13.53, 3.53, 11.63], [-12.18, 1.07, 11.95], [-13.53, 0.0, 13.05], [-12.17, 3.84, 14.09], [-13.54, 1.41, 14.47], [-12.07, 2.47, 15.46], [-13.5, 3.51, 16.51], [-12.19, 1.1, 16.85], [-13.43, 4.83, 17.9], [-12.22, 3.74, 19.11], [-9.48, 0.17, 6.87], [-10.83, 0.02, 8.21], [-9.47, 3.78, 9.09], [-10.82, 1.4, 9.46], [-9.47, 2.44, 10.63], [-10.82, 3.53, 11.63], [-9.47, 1.07, 11.95], [-10.82, 0.0, 13.05], [-9.49, 3.83, 14.12], [-10.81, 1.35, 14.41], [-9.59, 2.44, 15.53], [-10.85, 3.59, 16.6], [-9.51, 1.08, 17.05], [-11.0, 4.88, 17.97], [-9.47, 4.05, 18.97], [-6.77, 0.17, 6.87], [-8.12, 0.02, 8.21], [-6.77, 3.78, 9.09], [-8.12, 1.4, 9.46], [-6.77, 2.44, 10.63], [-8.12, 3.53, 11.63], [-6.76, 1.07, 11.95], [-8.12, 0.0, 13.05], [-6.75, 3.85, 14.08], [-8.13, 1.43, 14.48], [-6.65, 2.49, 15.45], [-8.09, 3.52, 16.5], [-6.8, 1.12, 16.84], [-8.02, 4.83, 17.88], [-6.76, 3.77, 19.06], [-4.06, 0.17, 6.87], [-5.42, 0.02, 8.21], [-4.06, 3.78, 9.09], [-5.41, 1.4, 9.46], [-4.06, 2.44, 10.63], [-5.41, 3.53, 11.63], [-4.06, 1.07, 11.95], [-5.41, 0.0, 13.05], [-4.07, 3.82, 14.1], [-5.4, 1.35, 14.41], [-4.18, 2.46, 15.47], [-5.42, 3.61, 16.58], [-4.1, 1.22, 17.07], [-5.58, 0.04, 17.92], [-4.03, 4.6, 19.15], [-1.36, 0.17, 6.87], [-2.71, 0.02, 8.21], [-1.35, 3.78, 9.09], [-2.71, 1.4, 9.46], [-1.35, 2.44, 10.63], [-2.71, 3.53, 11.63], [-1.35, 1.07, 11.95], [-2.71, 0.0, 13.05], [-1.36, 3.82, 14.11], [-2.71, 1.39, 14.49], [-1.27, 2.46, 15.46], [-2.7, 3.54, 16.55], [-1.38, 1.21, 17.04], [-2.73, 4.87, 17.76], [-1.44, 4.62, 19.15], [-17.59, 0.17, 6.87], [-0.0, 0.02, 8.21], [-17.59, 3.78, 9.09], [-18.94, 1.4, 9.46], [-17.59, 2.44, 10.63], [-0.0, 3.53, 11.63], [-17.59, 1.07, 11.95], [0.0, 0.0, 13.05], [-17.59, 3.84, 14.08], [-0.0, 1.37, 14.42], [-17.57, 2.49, 15.46], [-18.92, 3.59, 16.56], [-17.59, 1.13, 16.87], [-18.84, 0.03, 17.9], [-17.68, 3.82, 19.12], [-15.41, 4.24, 33.48], [-12.25, 4.24, 33.23], [-13.89, 1.78, 32.73], [-10.62, 1.78, 32.73], [-13.89, 4.23, 30.95], [-10.61, 4.23, 30.95], [-15.41, 1.77, 30.25], [-12.25, 1.78, 30.29], [-15.41, 4.23, 28.49], [-12.25, 4.23, 28.52], [-13.83, 1.78, 27.75], [-10.67, 1.77, 27.75], [-13.82, 4.23, 26.08], [-10.68, 4.23, 26.08], [-15.41, 1.78, 25.31], [-12.25, 1.78, 25.33], [-15.34, 4.3, 23.64], [-12.25, 4.29, 23.59], [-13.74, 1.84, 22.74], [-10.75, 1.87, 22.74], [-13.86, 4.29, 21.24], [-10.65, 4.34, 21.24], [-15.26, 1.84, 20.27], [-12.26, 1.84, 20.1], [-9.1, 4.24, 33.48], [-5.94, 4.24, 33.23], [-7.58, 1.78, 32.73], [-4.3, 1.78, 32.73], [-7.58, 4.23, 30.95], [-4.3, 4.23, 30.95], [-9.09, 1.77, 30.25], [-5.94, 1.78, 30.29], [-9.1, 4.23, 28.49], [-5.94, 4.23, 28.52], [-7.52, 1.78, 27.75], [-4.35, 1.77, 27.75], [-7.51, 4.23, 26.08], [-4.36, 4.23, 26.08], [-9.09, 1.78, 25.31], [-5.94, 1.78, 25.33], [-9.15, 4.3, 23.63], [-6.02, 4.15, 23.6], [-7.68, 1.9, 22.72], [-4.65, 1.54, 22.8], [-7.65, 4.41, 21.26], [-4.34, 3.84, 21.29], [-9.25, 1.86, 20.26], [-6.3, 1.95, 20.11], [-2.78, 4.24, 33.48], [-18.56, 4.24, 33.23], [-1.26, 1.78, 32.73], [-16.93, 1.78, 32.73], [-1.27, 4.23, 30.95], [-16.92, 4.23, 30.95], [-2.78, 1.77, 30.25], [-18.56, 1.78, 30.29], [-2.78, 4.23, 28.49], [-18.57, 4.23, 28.52], [-1.21, 1.78, 27.75], [-16.98, 1.77, 27.75], [-1.2, 4.23, 26.08], [-16.99, 4.23, 26.08], [-2.78, 1.78, 25.31], [-18.56, 1.78, 25.33], [-2.77, 4.23, 23.58], [-18.49, 4.15, 23.61], [-0.89, 1.55, 22.77], [-16.82, 1.92, 22.74], [-1.22, 3.85, 21.29], [-16.85, 4.43, 21.3], [-2.79, 1.46, 20.8], [-18.19, 1.96, 20.1]], "largest_force_eV_per_A": 0.044}, "run_times": ["structure search with the learned potential PET-MAD and D3 (177 atoms): 278 s on 16 vCPUs (Intel Xeon).", "r²SCAN+rVV10 relaxation of a slab in our DFT code, 3 runs (72 to 177 atoms): 124 to 833 s each on 16 vCPUs (AMD EPYC).", "r²SCAN+rVV10 single point of a slab in our DFT code (177 atoms): 248 s on 60 vCPUs (AMD EPYC).", "r²SCAN+rVV10 single point of a slab in our DFT code, 2 runs (72 to 105 atoms): 90 to 93 s each on 16 vCPUs (AMD EPYC)."]}